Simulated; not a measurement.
{"formula": "Sm2ReO5", "space_group": "P4/n", "property": "electronic permittivity and Born charges", "method": {"name": "HSE06 perturbation theory, with the ions held, on the structure from r²SCAN", "program": "our DFT code", "known_error": "In our tests of HSE06 on 19 crystals without moments, the electronic permittivity was typically 2% from the measured one, and at worst 35% too low, but no tested crystal had 4f in the core."}, "notes": ["The indices and the reflectance, at normal incidence, hold well below the gap and above the vibrations, and the polarisability is by Clausius and Mossotti's relation. A single permittivity is a mean over directions, and the single index and the reflectance follow from the mean electronic permittivity. The principal indices are listed lowest first, and the birefringence is their spread.", "Tensors have x along a and y in the plane of a and b, and a Born tensor is that of the atom at its site's listed position, with a row for each direction of the field. An element's sites are numbered in the structure's order.", "The structure's stability wasn't tested in HSE06.", "The values leave out spin–orbit coupling.", "The remaining notes are on the crystal's structure and ground state.", "Sm is calculated as trivalent, with its 4f electrons held in the core, so their moment and levels are left out. Its PAW file is pslibrary's, regenerated with an added f projector that was set by agreement with VASP.", "Sm's empty 4f level may really lie below the conduction band, and narrow the gap.", "The gap in r²SCAN is typically 20 to 30% too narrow, by our tests.", "With spin–orbit coupling a gap in r²SCAN is usually too narrow, so it needn't be nearer the real one than the gap without.", "The ground state's values with spin–orbit coupling are our DFT code's without it, plus the changes that VASP finds in r²SCAN, since our DFT code can't add it with our PAW files that hold 4f electrons in the core."], "caution": "Some of these results are doubtful; see the notes after them.", "values": {"electronic_permittivity": 4.69, "refractive_index": 2.17, "principal_refractive_indices": [2.156, 2.156, 2.183], "birefringence": 0.027, "reflectance_below_the_gap": 0.136, "electronic_polarisability_Å3_per_formula_unit": 14.1, "electronic_permittivity_tensor": [[4.65, 0, 0], [0, 4.65, 0], [0, 0, 4.77]], "born_charges_e": [{"site": "Sm", "mean": 4.07, "tensor": [[4.19, -0.28, 0.11], [-0.31, 4.06, -0.1], [-0.22, 0, 3.96]]}, {"site": "Re1", "mean": 3.85, "tensor": [[5.51, 0.13, 0], [-0.13, 5.51, 0], [0, 0, 0.51]]}, {"site": "Re2", "mean": 3.7, "tensor": [[5.26, -0.09, 0], [0.09, 5.26, 0], [0, 0, 0.57]]}, {"site": "O1", "mean": -2.76, "tensor": [[-2.64, -0.18, 0], [0.18, -2.64, 0], [0, 0, -3.01]]}, {"site": "O2", "mean": -2.58, "tensor": [[-2.59, 0.08, 0], [-0.08, -2.59, 0], [0, 0, -2.55]]}, {"site": "O3", "mean": -2.35, "tensor": [[-3.23, 0.61, -0.76], [0.63, -2.29, 0.26], [-1.16, 0.49, -1.52]]}, {"site": "O4", "mean": -2.28, "tensor": [[-3.15, -0.52, 0.27], [-0.54, -2.36, 0.17], [0.85, 0.53, -1.32]]}]}, "structure": {"origin_choice": 2, "cell": {"a": 8.633, "c": 5.76}, "sites": [["Sm", "8g", 0.0996, 0.6078, 0.2495], ["Re", "2c", 0.25, 0.25, 0.1537], ["Re", "2c", 0.25, 0.25, 0.5411], ["O", "2a", 0.25, 0.75, 0], ["O", "2b", 0.25, 0.75, 0.5], ["O", "8g", 0.0504, 0.3411, 0.1005], ["O", "8g", 0.0507, 0.1605, 0.6029]], "relaxed_in": "r²SCAN", "starting_structure": "a calculated one from the Materials Project"}, "ground_state": {"method": "r²SCAN", "program": "our DFT code", "energy_above_hull_meV_per_atom": 0, "magnetic_order_without_4f_moments": "none"}, "notes_on_the_results": {"notes": ["Where the gap without exact exchange is narrow or closed, as it is here, HSE06's electronic permittivity can be far off.", "The remaining notes are on the crystal's structure and ground state.", "The ground state's band edges weren't searched for again with spin–orbit coupling, so its gap with that may be too wide."]}, "run_times": {"this_property": ["Our DFT code, HSE06 single point (32 atoms, 24 k-points): 3.2 min on 16 vCPUs (Intel Xeon).", "Our DFT code, HSE06 DFPT permittivity and Born charges with their ground state (32 atoms, 24 k-points): 21 min on 32 vCPUs (Intel Xeon).", "Together these used 12 vCPU-hours."]}}